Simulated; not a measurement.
{"formula": "CuAsS", "space_group": "Pnma", "property": "relaxed structure and formation energy", "method": {"name": "r²SCAN", "program": "dft", "known_error": "On compounds other than oxides and halides in our tests, it missed measured formation enthalpies by 0.06 eV per atom and volumes by 1.6% on average. Its competing phases and elements may have used any of our builds. Put on one zero, their energies agreed within 0.13 meV per atom in nine of ten, but about one magnetic run in fifty ended in another state."}, "notes": ["A learned potential took the relaxation's first steps, and DFT finished it. No distortion of lower symmetry was looked for, except any that an order of spins or orbitals brings, so the crystal may be unstable against one.", "The hull is built from a list of measured and predicted phases of these elements, in the same method. Most of those were relaxed by a learned potential and then loosely by DFT, which in a few left the potential's cell as it was.", "In our tests the cohesive energies of 22 transition metals missed by 0.4 eV per atom on average, and a compound carries its elements' errors in proportion.", "The formation energy is relative to fcc Cu, black As (not its usual form) and orthorhombic S₈.", "Our list of phases has no other structure of this formula, so none was compared.", "r²SCAN puts Cu's and Ag's filled d levels too high, so such a compound's gap is typically 0.6 to 1.1 eV too narrow, and can close."], "caution": "Some of these results are doubtful; see the notes after them.", "structure": {"cell": {"a": 11.34, "b": 3.77, "c": 5.41}, "sites": [["Cu", "4c", 0.1741, 0.25, 0.0672], ["As", "4c", 0.0134, 0.25, 0.3487], ["S", "4c", 0.3318, 0.25, 0.3273]], "relaxed_in": "r²SCAN", "before_relaxation": {"source": "a measured one from the Crystallography Open Database", "space_group": "Pnma", "cell": {"a": 11.347, "b": 3.753, "c": 5.453}, "sites": [["Cu", "4c", 0.1745, 0.25, 0.0626], ["As", "4c", 0.0137, 0.25, 0.3518], ["S", "4c", 0.3342, 0.25, 0.3196]]}}, "values": {"formation_energy_eV_per_atom": -0.239, "energy_above_hull_meV_per_atom": 0, "cohesive_energy_eV_per_atom": 3.48, "band_gap_eV": 0.0, "states_at_fermi_level_per_eV_per_atom": 0.016, "unenhanced_sommerfeld_coefficient_mJ_per_K2_per_mol_of_atoms": 0.04, "density_g_per_cm3": 4.9, "volume_Å3_per_atom": 19.27, "magnetic_order": "none", "dimensions_of_bonding": 3, "is_polar": false, "nearest_neighbours_Å": {"As–S": 2.27, "Cu–S": 2.27}, "neighbours": {"Cu": "3 S (1 at 2.27 and 2 at 2.29 Å) and 1 As at 2.38 Å [CuS₃As tetrahedron, angles 102 to 112°]", "As": "1 S at 2.27 Å, 1 Cu at 2.38 Å and 2 As at 2.52 Å", "S": "1 As at 2.27 Å and 3 Cu (1 at 2.27 and 2 at 2.29 Å)"}, "shortest_distances_of_other_pairs_Å": {"Cu–Cu": 3.72}, "lowest_mixture_of_other_formulas": [{"formula": "Cu9As4S12", "space_group": "R3", "share_of_atoms": 0.694, "formation_energy_eV_per_atom": -0.323, "structure_is_by_analogy": true}, {"formula": "CuAs10", "space_group": "P-1", "share_of_atoms": 0.244, "formation_energy_eV_per_atom": -0.011, "structure_is_by_analogy": true}, {"formula": "Cu", "share_of_atoms": 0.061}], "energy_above_that_mixture_meV_per_atom": -12}, "measured": ["Measured at 298 K: a = 11.347 Å, b = 3.753 Å and c = 5.453 Å (Bindi et al., Acta Crystallographica E, 2008; COD 2217766). The relaxed volume is 0.4% smaller. In the measured cell, the relaxed fractional coordinates put every atom within 0.05 Å of its measured place.", "The measured enthalpy of formation is −0.222 eV per atom, at 298 K, by electromotive force measurements, taken here to be of the form with space group Pnma (quoted by Babanly et al., Condensed Matter and Interphases, 2024).", "A measured enthalpy of formation is usually for about 298 K, and from the elements in their standard states. It includes zero-point motion and the heat that the compound and its elements take up from 0 K, which a calculated formation energy leaves out.", "Measured on CuAsS (lautite, Pna21): density 4.878 g/cm³ (from X-ray cell).", "Measured on CuAsS (lautite, Pna21): density 4.9 g/cm³.", "Measured: formation enthalpy -64.11 kJ/mol (298 K, EMF with Cu+ solid electrolyte).", "Measured: formation enthalpy -64.3 kJ/mol (at 298 K, by electromotive force measurements).", "Measured: volume 19.35 Å³/atom (298 K, diffraction).", "Measured: volume 19.37 Å³/atom (diffraction)."], "notes_on_the_results": {"notes": ["The states at the Fermi level are averaged over about 0.1 eV. The mesh of k-points doesn't resolve so few, so they and the Sommerfeld coefficient are only rough.", "Through its 3 S, Cu shares corners with 6 Cu (Cu–S–Cu 109 to 111°). That count leaves out As.", "The relaxed crystal is itself among the listed phases, one from the Materials Project, and the Materials Project or the COD lists a sample in its space group.", "No lower state came from starting with parallel spins.", "Any gap is under 0.05 eV, as the valence and conduction bands touch or nearly do."]}, "run_times": {"relaxation_and_ground_state": ["r²SCAN single point, 5 runs (12 atoms): from 8 s (140 k-points, light settings) to 17 s (378 k-points) on 4 vCPUs (AMD EPYC), summing to 60 s.", "r²SCAN relaxation (12 atoms, 180 k-points, 8 steps): 18 s on 16 vCPUs (AMD EPYC).", "r²SCAN single point with band energies, 2 runs (12 atoms, 216 k-points): 10 s (bands at 183 k-points) and 21 s (bands at 591 k-points) on 16 vCPUs (AMD EPYC).", "r²SCAN single point with band energies, 2 runs (12 atoms, 216 k-points): 11 s (bands at 11 k-points) and 11 s (bands at 7 k-points) on 4 vCPUs (AMD EPYC).", "Together these used 19 vCPU-minutes."]}}